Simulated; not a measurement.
{"formula": "Nb2FePd", "space_group": "P4/mmm", "property": "magnetocrystalline anisotropy and orbital moments", "method": {"name": "r²SCAN with spin–orbit coupling, in the projected form, by second variation, summed by tetrahedra", "program": "dft", "known_error": "On 20 ferromagnetic metals in our tests, given their measured structures and orders, it had the measured easy direction for 16 and the anisotropy constant within a factor of two for 10, but another order can reverse its sign. r²SCAN has no unique form for spins that can tilt. On 60 random magnets with small cells, in the DFT code but with smearing, older PAW data and coarser k-meshes, the spin–orbit part in its multicollinear form, which we trust less, differed from the projected form's by a median of 21%, and had the other sign for 6. In the projected form, second variation came within 10% of self-consistent runs for 56 of the 58 of those that had both."}, "notes": ["The anisotropy is for 0 K, and includes the dipolar energy. We haven't tested the orbital moments against measurements.", "The remaining notes are on the crystal's structure and ground state.", "r²SCAN puts the magnetic metals Cr, Fe and Co too low in energy beside many of their compounds, so one that has been made can seem unstable, most of all where that element is among its competing phases.", "r²SCAN can give a metal moments that are too large, or that the real one lacks, and can choose the wrong order."], "caution": "Some of these results are doubtful; see the notes after them.", "values": {"anisotropy_constant_MJ_per_m3": -0.11, "anisotropy_energy_meV_per_magnetic_atom": -0.041, "easy_plane_at_right_angles_to": "c", "direction_is_clear_of_the_k_point_error": true, "field_that_turns_it_out_of_the_plane_T": 0.96, "spin_magnetisation_T": 0.28, "orbital_moments_μB": {"spins along c": {"Nb": -0.004, "Fe": 0.045, "Pd": -0.001}, "spins along a": {"Nb": -0.002, "Fe": 0.041, "Pd": 0.008}}}, "structure": {"cell": {"a": 2.883, "c": 7.412}, "sites": [["Nb", "2g", 0, 0, 0.2252], ["Fe", "1c", 0.5, 0.5, 0], ["Pd", "1d", 0.5, 0.5, 0.5]], "relaxed_in": "r²SCAN", "starting_structure": "a calculated one from the Alexandria database"}, "ground_state": {"method": "r²SCAN", "program": "dft", "energy_above_hull_meV_per_atom": 95, "magnetic_order": "ferromagnetic"}, "notes_on_the_results": {"notes": ["Spin–orbit coupling is added to the collinear state by second variation. In r²SCAN the spin moments within atomic spheres are Nb −0.10, Fe 1.89, Pd −0.03 μB.", "The spins lie in the plane at right angles to c. Along c they cost 0.041 meV per magnetic atom more, so K = −0.107 MJ/m³, to within about 0.021 from the k-points and how they are summed.", "In meV per magnetic atom, the energy along a less that along c is made of −0.0191 from spin–orbit coupling in second variation with smearing, +0.0053 from removing the smearing and −0.0275 from the dipolar fields between the atoms (without a sample's shape). Half the change in each element's spin–orbit energy is Nb +0.0789, Fe −0.1085, Pd +0.0144. That splits what two elements cause together equally between them, and would add up to the first part if second order were exact.", "Orbital moments are means over a site's atoms, projected on orthogonalised (Löwdin) atomic orbitals, in second variation, and positive where parallel to the atom's spin.", "As a magnet it has no easy axis, and so no magnetic hardness.", "The elements' parts nearly cancel, so second variation may be far off a self-consistent result.", "The dipolar part is summed over the spin density of the run without spin–orbit coupling. It leaves out each atom's field on itself, taking an atom to be all the points that lie nearest to it. With touching spheres as the atoms, it would be −0.0277 meV per magnetic atom, in place of −0.0275.", "In its projected form, r²SCAN sees the spin density only along the direction that is being tested, so a tilt of the spins away from that direction has no exchange field.", "The finest k-mesh has 6,760 points. The directions' energies are summed on it by tetrahedra, which have no smearing but converge more slowly with the k-mesh. The density, the spin and orbital moments and the elements' shares have a Gaussian smearing of 0.1 eV. The PAW data and the cutoff, of 561 eV, are the defaults of the DFT code."]}, "run_times": {"this_property": ["r²SCAN single point (4 atoms, 845 k-points, spin-polarised): 36 s on 4 vCPUs (Intel Xeon).", "NumPy and SciPy, dipolar sum over the spin density: 4 s on 4 vCPUs (Intel Xeon).", "r²SCAN single point with force-theorem magnetic anisotropy, continued from the converged state (4 atoms, 845 k-points, 6,760-point k-mesh for the non-self-consistent bands, spin-polarised): 4.1 min on 4 vCPUs (Intel Xeon).", "Together these used 19 vCPU-minutes."]}}